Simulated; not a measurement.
{"title": "Diffusion of La through CsCl-type RuSi, by Si vacancies", "series": ["Guests in CsCl-type RuSi, on the Si site", "La in silicides, on a non-metal's site"], "method": "Plane-wave PAW DFT in our DFT code, in a neutral periodic cell of the ideal crystal, of fixed size, at 0 K, with no zero-point energy or spin–orbit coupling. The learned potential PET-OMat-S 1.0 proposed starting structures, and gives none of the values. r²SCAN relaxed them with quicker settings: a 2×2×2 k-mesh, a smearing of 0.2 eV, coarser grids, larger cores for a host's late metals, and plane waves that fade out around 390 eV. r²SCAN's energies are single points at those structures, on a 6×6×6 mesh (interpolated from a coarser one) with that cutoff at 450 eV and a search for lower electronic and magnetic states, and are extrapolated from a smearing of 0.1 eV to none. PBEsol, RPBE and optB86b-vdW gave single points on the coarse mesh, with spin only where r²SCAN has moments and with those structures stretched to each one's own lattice, and take r²SCAN's correction for the mesh.", "search": "The potential found 9 forms and tried 29 paths between them. r²SCAN then made 10 relaxations, screened the saddles that could matter by single points, and made 2 climbing-image elastic bands, from bent starts. No saddle's vibrations were calculated. The search allows one vacancy, within 5.3 Å of the guest, and at most one host atom on a wrong site, so it leaves out clusters of vacancies. This is diffusion through the perfect lattice, while in a real film grain boundaries are often much faster.", "definitions": "The migration barrier is the highest saddle of the lowest path found on which the guest can travel without end, over the defect's lowest form. The pair has to travel as a whole, so the vacancy must also get round the guest, or leave it and come back. A binding energy is positive where the two attract. The activation energies are the highest saddle over the lone guest on its site, with and without the cost of making the vacancy, and hold at low temperature while few guests are paired. But where a vacancy costs less than the binding energy, most guests on these sites are paired in equilibrium, so the one with equilibrium vacancies counts from the pair, and equals the migration barrier. Clusters aren't allowed for. A guest that prefers another sort of site has to pay that difference too. A removed host atom goes to a reservoir at either of two limits. Each is where the host meets that pure element (hexagonal close-packed Ru; diamond-cubic Si) or, if that comes first, where the other element's vacancies cost nothing. Each method has its own limits, which are named as in r²SCAN. These are outer bounds, which ignore antisites, the host's other compounds and any that the guest would form. A relaxation volume is by how much the defect would swell a free crystal, and directions are on the conventional cell's three axes.", "known_errors": "Against measurements, the main method's activation energies with equilibrium vacancies, taken at a pure element's chemical potential or midway between the two and not at these records' narrower limits, were 51% off on average (2.25 eV, and at worst 101% too high, for Mo in MoSi₂) for 10 cases in TiC, ZrC, NbC, NiAl, MoSi₂, TiSi₂, CoSi₂ and TiN, and 9 were too high. That misses our mark for the values. The other functionals erred alike. The cell's size and the search's limits explain a part. The rest, which wasn't tested, is probably that real samples are off stoichiometry, and diffuse by clusters of defects or along boundaries. So diffusion in a real film may be many decades faster. The barrier wasn't checked apart from the other terms. In tests, a final mesh 1.6 times as dense moved 9 barriers by 0.01 eV on average (0.4% of their size, and 0.03 eV at most), and 21 vacancies' formation energies by 0.03 eV on average (1.4% of their size, and 0.13 eV at most). Cells of twice the size moved 14 barriers by 0.09 eV on average (3.0% of their size, and 0.39 eV at most), and 12 vacancies' formation energies by 0.07 eV on average (2.3% of their size, and 0.29 eV at most). VASP in our DFT code's place moved 7 barriers by 0.01 eV on average (0.3% of their size, and 0.02 eV at most), and 4 vacancies' formation energies by 0.01 eV on average (0.3% of their size, and 0.02 eV at most). The search can miss a lower path or form. Of 53 routes that a test searched again, twice as hard and with other potentials, 4 ended with a saddle or a resting form over 0.1 eV lower, and 2 with one that much higher, by up to 23% of the barrier. Binding energies are less sure in proportion. The denser mesh moved 7 of them by 0.03 eV on average (9% of their size, and 0.06 eV at most), and the larger cells moved 10 by 0.04 eV (10%, and 0.14 eV at most).", "host": {"name": "CsCl-type RuSi", "structure": "CsCl type", "space_group": "Pm-3m (221)", "r²SCAN lattice constants, Å": [2.914, 2.914, 2.914], "r²SCAN bulk modulus, GPa": 279, "supercell": "108 sites, at least 12.36 Å from their images", "formation energy, eV per atom": {"r²SCAN": -0.65, "PBEsol": -0.71, "RPBE": -0.6, "optB86b-vdW": -0.59}, "r²SCAN mean Bader charges, e": {"Ru": -0.78, "Si": 0.78}, "r²SCAN chemical potentials, in eV from the pure elements'": {"Si-rich": {"Ru": -1.3, "Si": 0.0}}}, "values": {"migration barrier, eV": {"r²SCAN": 1.56, "PBEsol": 1.64, "RPBE": 1.41, "optB86b-vdW": 1.41}, "vacancy's formation energy, eV": {"against pure Si": {"PBEsol": 0.92, "RPBE": 0.47, "optB86b-vdW": 0.6}, "Ru-rich (where Si vacancies cost nothing)": {"r²SCAN": 0.0, "PBEsol": 0.0, "RPBE": 0.0, "optB86b-vdW": 0.0}, "Si-rich": {"PBEsol": 0.92, "RPBE": 0.47, "optB86b-vdW": 0.6}}, "activation energy with equilibrium vacancies, eV": {"Ru-rich (where Si vacancies cost nothing)": {"r²SCAN": 1.56, "PBEsol": 1.64, "RPBE": 1.41, "optB86b-vdW": 1.41}, "Si-rich": {"PBEsol": 2.5, "RPBE": 1.76, "optB86b-vdW": 1.89}}, "binding energy of the lowest pair, eV": {"r²SCAN": 0.05, "PBEsol": 0.06, "RPBE": 0.12, "optB86b-vdW": 0.12}, "activation energy at a fixed concentration of vacancies, eV": {"r²SCAN": 1.51, "PBEsol": 1.58, "RPBE": 1.29, "optB86b-vdW": 1.29}, "r²SCAN binding energy of a pair 5.05 Å apart, partly with the quicker settings, eV": -0.1, "the path's highest hop that moves the guest": {"in which": "the guest moves 2.49 Å", "its top over the lowest pair, eV": {"r²SCAN": 0.81, "PBEsol": 0.94, "RPBE": 0.85, "optB86b-vdW": 0.87}}, "directions": "That barrier is for travel in all three dimensions."}, "rates": {"about": "Each is log₁₀ of a rate in s⁻¹, as ν exp(−E/kT) with that functional's energy. ν is 6.1 THz, the frequency in a sine-shaped well of the limiting hop's r²SCAN height, length and mass. That leaves out the entropy and the number of equivalent hops, which can add two or more decades, and an error of 0.1 eV is 0.75 decades at 400 °C.", "one pair's passages over the highest saddle": {"100 °C": {"r²SCAN": -8.3, "PBEsol": -9.4, "RPBE": -6.3, "optB86b-vdW": -6.2}, "400 °C": {"r²SCAN": 1.1, "PBEsol": 0.5, "RPBE": 2.2, "optB86b-vdW": 2.2}, "800 °C": {"r²SCAN": 5.4, "PBEsol": 5.1, "RPBE": 6.2, "optB86b-vdW": 6.2}}}, "the lowest form, in r²SCAN": {"form": "The guest is on a site of Si, 0.21 Å from its centre. Empty site: Si (2.7 Å from the guest).", "guest's nearest atoms' distances, Å": {"Ru": [2.64, 2.64, 2.64, 2.64, 2.77, 2.77, 2.77, 2.77], "Si": [3.01, 3.01, 3.01, 3.01, 3.13]}, "guest's Bader charge, e": 1.04, "guest's Bader volume, Å³": 15.9, "guest's moment, μB": 0.0, "relaxation volume, Å³": 11.8, "atoms around the guest (x y z from it, Å)": "Ru -1.62 -1.32 -1.62; Ru 1.62 -1.32 1.62; Ru 1.62 -1.32 -1.62; Ru -1.62 -1.32 1.62; Ru -1.53 1.73 1.54; Ru 1.53 1.73 1.54; Ru 1.53 1.73 -1.54; Ru -1.53 1.73 -1.54; Si -3.00 0.20 0.00; Si 3.00 0.20 0.00; Si 0.00 0.20 3.00; Si 0.00 0.20 -3.00; Si 0.00 3.13 0.00"}, "the highest saddle, in r²SCAN": {"on a hop in which": "an atom of Si moves 2.72 Å", "that atom's nearest atoms' distances, Å": {"Ru": [2.24, 2.24, 2.25, 2.26]}, "guest's nearest atoms' distances, Å": {"Ru": [2.67, 2.67, 2.72, 2.72, 2.73, 2.73, 2.73, 2.73], "Si": [3.0, 3.02, 3.03, 3.03, 3.06, 3.06]}, "guest's Bader charge, e": 1.05, "guest's Bader volume, Å³": 15.5, "guest's moment, μB": 0.0, "relaxation volume, Å³": 18.4, "atoms around the guest (x y z from it, Å)": "Ru 1.42 -1.61 -1.59; Ru 1.42 1.61 -1.59; Ru 1.36 -1.77 1.55; Ru 1.36 1.77 1.55; Ru -1.64 1.55 1.54; Ru -1.64 -1.55 1.54; Ru -1.64 1.54 -1.55; Ru -1.64 -1.54 -1.55; Si -0.08 0.00 -3.00; Si -0.04 0.00 3.02; Si -0.11 -3.03 -0.03; Si -0.11 3.03 -0.02; Si 2.72 0.00 1.40; Si -3.06 0.00 0.00"}, "path": {"about": "Energies here are r²SCAN's with the quicker settings, over form A, which is the lowest with the final ones. These hops can be repeated without end, and each round advances the guest by 1.68 Å along [1 1 1] on average.", "forms": {"A": {"energy, eV": 0.0, "form": "The guest is on a site of Si, 0.21 Å from its centre. Empty site: Si (2.7 Å from the guest)."}, "B": {"energy, eV": 0.18, "form": "The guest is on a site of Si, 0.0 Å from its centre. Empty site: Si (4.1 Å from the guest)."}}, "hops": [{"from": "A", "to": "B", "in which": "an atom of Si moves 2.72 Å", "top, eV": 1.59}, {"from": "B", "to": "A", "in which": "an atom of Si moves 2.72 Å", "top, eV": 1.59}, {"from": "A", "to": "A", "in which": "the guest moves 2.49 Å", "top, eV": 0.72}]}, "run_times": ["r²SCAN relaxation of the perfect supercell, in our DFT code (108 atoms): 90 s on 16 vCPUs (Intel Xeon).", "r²SCAN single points at the full cutoff, on the fine mesh with a search for lower electronic states, and on the coarse mesh, in our DFT code, 6 runs (107 to 108 atoms): 39 to 60 s each on one H100.", "single points in PBEsol, RPBE, optB86b-vdW, in our DFT code, 4 runs (107 to 108 atoms): 11 to 21 s each on one H100.", "relaxations of a reference crystal or molecule in each functional, in our DFT code, 8 runs (2 to 8 atoms): 6 to 47 s each on 8 vCPUs (AMD EPYC).", "a search for forms and paths with the learned potential PET-OMat-S 1.0, which only proposes structures (107 atoms): 286 s on 8 vCPUs (AMD EPYC).", "a stretch of the search for the lowest path, which is many r²SCAN relaxations and elastic bands, in our DFT code (107 atoms): 52 s on one H100.", "a search for single sites' forms with the learned potential PET-OMat-S 1.0, which only proposes structures, 2 runs (107 to 108 atoms): 50 to 144 s each on 4 vCPUs (AMD EPYC, Intel Xeon).", "r²SCAN relaxations of one site, in our DFT code, 2 runs (107 to 108 atoms): 53 to 81 s each on 8 vCPUs (AMD EPYC, AMD EPYC 9755)."]}